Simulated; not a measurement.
{"molecule": "GeH(NH2)3", "what": "How triaminogermane ionises, takes up an electron and breaks into ions, in the gas", "formula": "H7GeN3", "ligands": {"NH2": "amido"}, "about": "Each species is calculated as one molecule in vacuum, in its lowest form found. Molecules are chosen to fill series, and some have never been made.", "series": ["The ions of MH(NH2)3, in the gas", "The ions of Ge(NH2)3X, in the gas", "The ions of GeHX3, in the gas", "The ions of GeH₄₋ₙ(NH2)ₙ, in the gas", "The ions of GeH(NH2)ₙ, in the gas", "Ions by the loss of H from MH(NH2)3, in the gas", "Ions by the loss of X from Ge(NH2)3X, in the gas", "Ions by the loss of H from GeHX3, in the gas", "Ions by the loss of H from GeH₄₋ₙ(NH2)ₙ, in the gas", "Ions by the loss of H from GeH(NH2)ₙ, in the gas", "Ions by the loss of NH2 from MH(NH2)3, in the gas", "Ions by the loss of NH2 from Ge(NH2)3X, in the gas", "Ions by the loss of X from GeHX3, in the gas", "Ions by the loss of NH2 from GeH₄₋ₙ(NH2)ₙ, in the gas", "Ions by the loss of NH2 from GeH(NH2)ₙ, in the gas"], "method": {"program": "PySCF 2.15.1, with density fitting. Our own code converges most of its orbitals, by direct minimisation, moves the atoms, and does some of its sums in a faster order.", "structures": "Relaxed in ωB97X-D3(BJ) and def2-TZVP (def2-SVP on C and H past 12 atoms), with core potentials beyond Kr, and with diffuse s and p functions for an anion. Differences of its forces gave the harmonic vibrations. Hirshfeld's charges and spins rest on spherical, spin-restricted Hartree–Fock atoms in their ground configurations, with fractional fillings.", "search": "A neutral's shapes, conformers and spins were searched with the learned potential OrbMol-v2, and then with DFT. Each ion was relaxed in its likely spins, first in def2-SVP, from the neutral's structure, from forms that the potential proposed and, with up to 8 atoms, from stretched and bent ones. It's the lowest form that any start reached, even if its bonds changed. Other isomers weren't searched for, and may lie lower.", "energies": "Differences of single points on those structures, with all electrons and scalar relativity (X2C), in x2c-TZVPPall with diffuse s, p and d functions (on H, x2c-TZVPall with a diffuse s). Each electronic state is the lowest found in ωB97X-D3(BJ), and the other methods start from it. Open shells are unrestricted, and so is a singlet where that was found to lower it. The main method is ωB97M-V, whose VV10 term is added after convergence, and B2GP-PLYP is a double hybrid. Each species has the spin that is lowest in ωB97M-V, unless all three other functionals put another lower. PBE0, and r²SCAN more so, tend to spread a hole or an extra electron too widely, which makes such ions too stable. An anion counts only if it holds its electron, in ωB97M-V and at its own structure, since the energy of one that doesn't depends on the basis.", "CCSD(T)": "On BHandHLYP's determinant of the same state, in x2c-QZVPPall with diffuse s to f functions (on H, x2c-TZVPPall with diffuse s and p). The empty orbitals are cut to the natural ones with fillings over about 10⁻⁴, and MP2 adds the rest. The valence is correlated, with the outer core of groups 1 to 12 and the filled d shell of groups 13 and 14. It isn't extrapolated to a complete basis.", "shared_terms": "Every method's value includes the same spin–orbit shift, from two-component X2C with Boettger's screening, in a split-valence basis, with 30% exact and 70% non-collinear Slater exchange, whose spin part is scaled where a transition metal's spin would otherwise change. In tests that scaling itself lowered a state by up to 0.14 eV (2% of an ionisation energy), and which states had it isn't recorded. The shift can also miss much of a degenerate level's lowering, which matters most in small radicals of heavy metals. Adiabatic values and thresholds are for 0 K, with the same unscaled zero-point energies. Vertical ones have none. An affinity is positive where the anion lies below the neutral.", "neutrals_whose_search_was_refined_in_PBE0-D3(BJ)_in_dft": ["Ge(NH2)3", "NH2"]}, "checks_against_measurements": ["On 58 measured vertical ionisation energies of main-group molecules (all closed-shell, and mostly halides, hydrides and organics), ωB97M-V is off by a mean of 0.14 eV (1.3%), which passes the limit of 3% that was set beforehand, as do its trends. It had no case like this one, so this counts as unchecked.", "On 34 measured adiabatic ionisation energies of main-group molecules (mostly small hydrides, halides and alkyls, and none of Ga, In, Sn or Zn), ωB97M-V is off by a mean of 0.16 eV (1.6%), which passes the limit of 3% that was set beforehand, as do its trends. It had no case like this one, so this counts as unchecked.", "On 16 measured thresholds of dissociative ionisation (of halomethanes, three hydrides and three carbonyls), ωB97M-V is off by a mean of 0.25 eV (2.1%), which passes the limit of 3% that was set beforehand, as do its trends. It had no case like this one, so this counts as unchecked.", "Vertical affinities and the other thresholds have no check of their own."], "check_of_the_search": "120 of these molecules, of up to 25 atoms, were drawn at random and calculated again from other starts, with twice the search. Of 63 main-group ones, 59 kept their ionisation energies and adiabatic affinity within 0.05 eV (about 0.5% of an ionisation energy), and in 1 a value changed by over 0.2 eV or only one search found the ion. Of 57 with a transition metal, 54 kept their ionisation energies and adiabatic affinity within 0.05 eV (about 0.5% of an ionisation energy), and in none a value changed by over 0.2 eV or only one search found the ion.", "check_in_a_second_code": "Psi4 1.11 repeated ωB97M-V's single points for 56 small molecules drawn at random, from its own first guess and with no search for the electronic state. Of 99 adiabatic ionisation energies and affinities, 88 agree within 0.02 eV (about 0.2% of an ionisation energy, or 1% of an affinity), and 9 differ by over 0.1 eV. In 8 of those Psi4's total energies are the higher, as they would be if it stopped in a higher state. The median difference is 0.3 meV. ", "ionisation": {"vertical_ionisation_energy": {"eV": {"ωB97M-V": 9.28, "PBE0-D3(BJ)": 8.92, "r²SCAN-D4": 8.65, "B2GP-PLYP-D3(BJ)": 9.17, "CCSD(T)": 9.28}, "agreement": "They agree on its sign, and span 0.63 eV (7% of ωB97M-V's).", "of_which_eV": {"spin–orbit": 0.0}}, "adiabatic_ionisation_energy": {"eV": {"ωB97M-V": 8.61, "PBE0-D3(BJ)": 8.37, "r²SCAN-D4": 8.23, "B2GP-PLYP-D3(BJ)": 8.56, "CCSD(T)": 8.71}, "agreement": "They agree on its sign, and span 0.48 eV (6% of ωB97M-V's).", "of_which_eV": {"zero-point": -0.05, "spin–orbit": 0.0}}, "the_ion's_relaxation_from_the_neutral's_structure_in_ωB97M-V_eV": -0.62, "the_orbital_that_is_emptied_in_ωB97M-V": {"percent_on": {"N 2p": 98}, "rms_radius_Å": 1.9, "without_that_electron_it_is_a": "doublet"}}, "attachment": {"notes": ["At the neutral's structure, GeH(NH2)3⁻ isn't bound in these calculations, so no vertical affinity is given.", "No form of GeH(NH2)3⁻ was found that holds its electron and lies less than 1 eV above GeH(NH2)3, in ωB97X-D3(BJ) and without zero-point energy."]}, "breaking": {"a_threshold_is": "The least energy that an electron has to bring, for two parts at rest in their lowest forms. An ion can appear later than that, since no barrier or rate of breaking is calculated, and attachment happens only at the molecule's resonances, which aren't calculated either. A negative threshold means that the step gives out energy. To break a bond into neutrals or an ion pair, an electron usually has to excite the molecule first, which can take several eV more than the energy given. Only the breaks that are listed were calculated, and another, such as one within a ligand or the loss of H2 or HX, may need less.", "breaks": [{"parts": [{"species": "Ge(NH2)3", "name": "triamidogermanium", "spins": {"Ge(NH2)3": "doublet", "Ge(NH2)3⁺": "singlet", "Ge(NH2)3⁻": "singlet"}, "in_ωB97M-V_eV": {"adiabatic ionisation energy": 6.03, "adiabatic electron affinity": 1.54}}, {"species": "H", "name": "hydrogen atom", "spins": {"H": "doublet", "H⁺": "singlet", "H⁻": "singlet"}, "in_ωB97M-V_eV": {"adiabatic ionisation energy": 13.45, "adiabatic electron affinity": 0.76}}], "thresholds": [{"bond dissociation energy at 0 K": "GeH(NH2)3 → Ge(NH2)3 + H", "eV": {"ωB97M-V": 3.42, "PBE0-D3(BJ)": 3.27, "r²SCAN-D4": 3.23, "B2GP-PLYP-D3(BJ)": 3.38, "CCSD(T)": 3.51}, "agreement": "They agree on its sign, and span 0.28 eV (8% of ωB97M-V's).", "of_which_eV": {"zero-point": -0.24, "spin–orbit": 0.0}}, {"dissociative ionisation": "e⁻ + GeH(NH2)3 → Ge(NH2)3⁺ + H + 2 e⁻", "eV": {"ωB97M-V": 9.44, "PBE0-D3(BJ)": 9.35, "r²SCAN-D4": 9.44, "B2GP-PLYP-D3(BJ)": 9.39, "CCSD(T)": 9.53}, "agreement": "They agree on its sign, and span 0.18 eV (2% of ωB97M-V's).", "of_which_eV": {"zero-point": -0.23, "spin–orbit": 0.0}, "dissociation_energy_of_GeH(NH2)3⁺_into_these_in_ωB97M-V_eV": 0.83}, {"dissociative ionisation": "e⁻ + GeH(NH2)3 → Ge(NH2)3 + H⁺ + 2 e⁻", "eV": {"ωB97M-V": 16.87, "PBE0-D3(BJ)": 16.91, "r²SCAN-D4": 16.84, "B2GP-PLYP-D3(BJ)": 16.96, "CCSD(T)": 17.11}, "agreement": "They agree on its sign, and span 0.27 eV (2% of ωB97M-V's).", "of_which_eV": {"zero-point": -0.24, "spin–orbit": 0.0}, "dissociation_energy_of_GeH(NH2)3⁺_into_these_in_ωB97M-V_eV": 8.26}, {"dissociative attachment": "e⁻ + GeH(NH2)3 → Ge(NH2)3⁻ + H", "eV": {"ωB97M-V": 1.88, "PBE0-D3(BJ)": 1.89, "r²SCAN-D4": 1.87, "B2GP-PLYP-D3(BJ)": 1.91, "CCSD(T)": 1.95}, "agreement": "They agree on its sign, and span 0.08 eV (4% of ωB97M-V's).", "of_which_eV": {"zero-point": -0.29, "spin–orbit": 0.0}}, {"dissociative attachment": "e⁻ + GeH(NH2)3 → Ge(NH2)3 + H⁻", "eV": {"ωB97M-V": 2.65, "PBE0-D3(BJ)": 2.69, "r²SCAN-D4": 2.56, "B2GP-PLYP-D3(BJ)": 2.87, "CCSD(T)": 2.79}, "agreement": "They agree on its sign, and span 0.31 eV (12% of ωB97M-V's).", "of_which_eV": {"zero-point": -0.24, "spin–orbit": 0.0}}, {"ion pair": "e⁻ + GeH(NH2)3 → Ge(NH2)3⁺ + H⁻ + e⁻", "eV": {"ωB97M-V": 8.68, "PBE0-D3(BJ)": 8.77, "r²SCAN-D4": 8.76, "B2GP-PLYP-D3(BJ)": 8.88, "CCSD(T)": 8.8}, "agreement": "They agree on its sign, and span 0.20 eV (2% of ωB97M-V's).", "of_which_eV": {"zero-point": -0.23, "spin–orbit": 0.0}}]}, {"parts": [{"species": "GeH(NH2)2", "name": "diamidohydridogermanium", "spins": {"GeH(NH2)2": "doublet", "GeH(NH2)2⁺": "singlet", "GeH(NH2)2⁻": "singlet"}, "in_ωB97M-V_eV": {"adiabatic ionisation energy": 6.24, "adiabatic electron affinity": 1.44}}, {"species": "NH2", "name": "amino radical", "spins": {"NH2": "doublet", "NH2⁺": "triplet", "NH2⁻": "singlet"}, "in_ωB97M-V_eV": {"adiabatic ionisation energy": 11.11, "adiabatic electron affinity": 0.67}}], "thresholds": [{"bond dissociation energy at 0 K": "GeH(NH2)3 → GeH(NH2)2 + NH2", "eV": {"ωB97M-V": 3.7, "PBE0-D3(BJ)": 3.56, "r²SCAN-D4": 3.42, "B2GP-PLYP-D3(BJ)": 3.71, "CCSD(T)": 3.79}, "agreement": "They agree on its sign, and span 0.37 eV (10% of ωB97M-V's).", "of_which_eV": {"zero-point": -0.24, "spin–orbit": 0.0}}, {"dissociative ionisation": "e⁻ + GeH(NH2)3 → GeH(NH2)2⁺ + NH2 + 2 e⁻", "eV": {"ωB97M-V": 9.94, "PBE0-D3(BJ)": 9.87, "r²SCAN-D4": 9.81, "B2GP-PLYP-D3(BJ)": 9.92, "CCSD(T)": 10.02}, "agreement": "They agree on its sign, and span 0.21 eV (2% of ωB97M-V's).", "of_which_eV": {"zero-point": -0.18, "spin–orbit": 0.0}, "dissociation_energy_of_GeH(NH2)3⁺_into_these_in_ωB97M-V_eV": 1.33}, {"dissociative ionisation": "e⁻ + GeH(NH2)3 → GeH(NH2)2 + NH2⁺ + 2 e⁻", "eV": {"ωB97M-V": 14.81, "PBE0-D3(BJ)": 14.66, "r²SCAN-D4": 14.5, "B2GP-PLYP-D3(BJ)": 14.79, "CCSD(T)": 14.92}, "agreement": "They agree on its sign, and span 0.42 eV (3% of ωB97M-V's).", "of_which_eV": {"zero-point": -0.3, "spin–orbit": 0.0}, "dissociation_energy_of_GeH(NH2)3⁺_into_these_in_ωB97M-V_eV": 6.19}, {"dissociative attachment": "e⁻ + GeH(NH2)3 → GeH(NH2)2⁻ + NH2", "eV": {"ωB97M-V": 2.25, "PBE0-D3(BJ)": 2.26, "r²SCAN-D4": 2.13, "B2GP-PLYP-D3(BJ)": 2.34, "CCSD(T)": 2.33}, "agreement": "They agree on its sign, and span 0.21 eV (9% of ωB97M-V's).", "of_which_eV": {"zero-point": -0.28, "spin–orbit": 0.0}}, {"dissociative attachment": "e⁻ + GeH(NH2)3 → GeH(NH2)2 + NH2⁻", "eV": {"ωB97M-V": 3.03, "PBE0-D3(BJ)": 3.02, "r²SCAN-D4": 2.89, "B2GP-PLYP-D3(BJ)": 3.06, "CCSD(T)": 3.07}, "agreement": "They agree on its sign, and span 0.18 eV (6% of ωB97M-V's).", "of_which_eV": {"zero-point": -0.25, "spin–orbit": 0.0}}, {"ion pair": "e⁻ + GeH(NH2)3 → GeH(NH2)2⁺ + NH2⁻ + e⁻", "eV": {"ωB97M-V": 9.27, "PBE0-D3(BJ)": 9.33, "r²SCAN-D4": 9.28, "B2GP-PLYP-D3(BJ)": 9.28, "CCSD(T)": 9.3}, "agreement": "They agree on its sign, and span 0.06 eV (1% of ωB97M-V's).", "of_which_eV": {"zero-point": -0.19, "spin–orbit": 0.0}}]}], "notes": ["In ωB97M-V the lowest dissociative ionisation here is e⁻ + GeH(NH2)3 → Ge(NH2)3⁺ + H + 2 e⁻, at 9.44 eV. It's the lowest in the other methods too.", "In ωB97M-V the lowest dissociative attachment here is e⁻ + GeH(NH2)3 → Ge(NH2)3⁻ + H, at 1.88 eV. It's the lowest in the other methods too."]}, "structures": [{"species": "GeH(NH2)3", "spin": "singlet", "starts_relaxed": {"by the learned potential": 32, "by DFT": 2}, "in_ωB97X-D3(BJ)": {"parts": [{"part": "Ge", "count": 1, "Hirshfeld_charge_e": 0.46}, {"part": "H", "count": 1, "distances_Å": {"Ge–H": 1.54}, "Hirshfeld_charge_e": -0.07}, {"part": "NH2", "count": 3, "distances_Å": {"Ge–N": 1.835}, "Hirshfeld_charge_e": -0.14}], "angles_degrees": {"H–Ge–N": [106, 120], "N–Ge–N": [103, 121]}, "zero_point_energy_eV": 2.354, "atoms_Å": "Ge 0.000 0.000 0.000; H 1.336 -0.384 -0.663; N -0.220 -1.162 1.404; H 0.584 -1.309 1.996; H -1.039 -1.003 1.974; N 0.079 1.811 0.287; H -0.711 2.208 0.776; H 0.938 2.166 0.682; N -1.557 -0.194 -0.934; H -1.807 -1.144 -1.168; H -1.652 0.402 -1.744"}}, {"species": "GeH(NH2)3⁺", "spin": "doublet", "⟨S²⟩_in_ωB97M-V": 0.76, "starts_relaxed": {"by the learned potential": 32, "by DFT": 2}, "in_ωB97X-D3(BJ)": {"parts": [{"part": "Ge", "count": 1, "Hirshfeld_charge_e": 0.61, "Hirshfeld_spin": 0.01}, {"part": "H", "count": 1, "distances_Å": {"Ge–H": 1.51}, "Hirshfeld_charge_e": 0.01, "Hirshfeld_spin": 0.0}, {"part": "NH2", "count": 1, "distances_Å": {"Ge–N": 1.763}, "Hirshfeld_charge_e": 0.01, "Hirshfeld_spin": 0.0}, {"part": "NH2", "count": 2, "distances_Å": {"Ge–N": 1.865}, "Hirshfeld_charge_e": 0.18, "Hirshfeld_spin": 0.48}], "angles_degrees": {"H–Ge–N": [112, 118], "N–Ge–N": [85, 112, 113]}, "zero_point_energy_eV": 2.306, "atoms_Å": "Ge 0.000 0.000 0.000; H 1.165 -0.474 -0.834; N -0.339 -0.836 1.515; H 0.232 -1.605 1.826; H -1.064 -0.578 2.164; N -0.038 1.856 0.183; H -0.641 2.314 0.857; H 0.252 2.481 -0.561; N -1.544 0.244 -1.029; H -2.454 0.373 -0.600; H -1.513 0.602 -1.977"}}], "run_times": ["search over shapes, conformers and spins, with the learned potential OrbMol-v2, 2 runs (8 to 11 atoms): 25 to 37 s each on 4 vCPUs (AMD EPYC).", "ωB97X-D3(BJ) relaxations of a neutral species, with its vibrations, and its single points in four functionals and with spin–orbit coupling, and its ions at that structure, its Hartree–Fock orbitals and its dipole in small fields, in PySCF, 5 runs (1 to 11 atoms): 6 to 652 s each on 4 vCPUs (AMD EPYC).", "CCSD(T) in a quadruple-zeta basis, in PySCF, 9 runs (10 to 11 atoms): 92 to 724 s each on 16 vCPUs (AMD EPYC, Intel Xeon).", "search over the ions' shapes, conformers and spins, with the learned potential OrbMol-v2, 4 runs (3 to 11 atoms): 16 to 70 s each on 4 vCPUs (AMD EPYC).", "ωB97X-D3(BJ) relaxations of a cation, with its vibrations, and its single points in four functionals and with spin–orbit coupling, in PySCF, 5 runs (1 to 11 atoms): 4 to 1,005 s each on 4 vCPUs (AMD EPYC, Intel Xeon).", "ωB97X-D3(BJ) relaxations of an anion, in PySCF (11 atoms): 575 s on 4 vCPUs (AMD EPYC).", "ωB97X-D3(BJ) relaxations of an anion, with its vibrations, and its single points in four functionals and with spin–orbit coupling, in PySCF, 4 runs (1 to 10 atoms): 4 to 708 s each on 4 vCPUs (AMD EPYC).", "CCSD(T) in a quadruple-zeta basis, in PySCF, 6 runs (1 to 3 atoms): 4 to 10 s each on 4 vCPUs (AMD EPYC).", "CCSD(T) in a quadruple-zeta basis, in PySCF, 6 runs (8 atoms): 45 to 391 s each on 8 vCPUs (AMD EPYC, Intel Xeon)."]}